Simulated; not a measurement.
{"material": "amorphous SiO₂/largely crystalline HfO₂ with an oxide layer of 75% W and 25% Nb", "family": "dipole layers between amorphous silica and largely crystalline hafnia", "design": {"dopant": "W", "codopant": "Nb", "share": 25}, "added_cations_1e14_per_cm2": {"Nb": 1.81, "W": 5.44}, "method": "Learned potentials made this structure. NEP89 quenched the two films, and PET-MAD relaxed them, and then, with every mass set to 25 u, melted the middle of the stack at 5000 K, held it at 3200 K for 4.5 ps, cooled it to 1400 K in 9 ps and then to 100 K, and relaxed it. r²SCAN at 500 eV (PAW, Γ point, dipole correction) then relaxed it for up to 12 steps, towards 0.12 eV/Å. Atoms tagged 0 stayed where the potentials put them, and those tagged 2 moved as one body. The undoped stacks' and crystalline oxides' values were calculated beforehand in the DFT code, with the same PAW files. A threshold shift is the vacuum step of a blank, which is the same stack with a layer of HfO₂, less this stack's.", "check_against_measurements": "This method missed its check: for six elements, differences between mean shifts were 0.32 V off, where 0.25 was allowed and predicting no change gives 0.44. That supports a large change's direction, and not its size. The other quantities are unchecked. No measured shift was compared for Nb. No measured shift was compared for W.", "limits": "There is no silicon channel, gate metal or fixed charge, and the layer was put at the interface by hand. The potentials have no explicit long-range electrostatics. PET-MAD's energies favour large dipoles more than r²SCAN's do, so it probably exaggerates differences between layers. The slab's free faces can set its gap. The melt's height is fixed by an assumed volume for each oxide, which the added thickness mostly repeats.", "note": "This is one small glass. Its step scatters from glass to glass by 0.6 to 1.2 V, depending on the layer, so only the mean of many is a prediction. A state's shares are as the DFT code divides it among the atoms, and another division would give other shares.", "zero_of_the_shifts": "The blank only adds HfO₂ to HfO₂, which should shift nothing, yet its vacuum step lies 0.26 ± 0.05 V from that of the stack with no layer, for an unknown cause. So the zero of these shifts is unsure by about that much, and those from the blank were mostly more negative than the measured ones. This layer's mean shift is negative from the blank and positive from the stack with no layer, so the calculation doesn't show which way it moves a threshold.", "threshold_shift_of_all_cells_V": {"mean": -0.154, "standard_error": 0.077, "cells": 127, "mean_from_the_stack_with_no_layer": 0.11}, "r2SCAN": {"vacuum_step_hafnia_less_silica_eV": -1.406, "slab_gap_eV": 3.306, "highest_filled_state_shares": {"O": 0.95, "Si": 0.0, "Hf": 0.05, "W": 0.0, "Nb": 0.0}, "lowest_empty_state_shares": {"O": 0.37, "Si": 0.0, "Hf": 0.07, "W": 0.48, "Nb": 0.09}, "threshold_shift_V": -0.254, "largest_force_left_eV_per_angstrom": 0.201, "dopants": {"Nb": {"effective_coordination_number": 4.66, "oxygen_bond_angstrom": 1.914, "share_of_its_oxygens_on_Si": 0.33, "share_of_its_oxygens_on_Hf": 0.22}, "W": {"effective_coordination_number": 4.53, "oxygen_bond_angstrom": 1.828, "share_of_its_oxygens_on_Si": 0.1, "share_of_its_oxygens_on_Hf": 0.69}}, "Si_O_Si_bridges": 45, "oxygens_on_one_Si": 6, "O_O_bonds": 0}, "structure_from_the_learned_potentials": {"cell_angstrom": [10.5, 10.5, 31.0], "elements": "O O O O O O Si O O O O Si O Si O O O O O O Si Si O O O Si O O Si Si O O Si O O O Si Si O O O Si O Si O Si O O O O O Si Si Si O O Si Si O Si O Si O Si O O O Si O O O Si O Hf Hf O O Hf O Hf Hf O O Hf O O Hf O O O O O Hf Hf Hf O O O O O O Hf O Hf O O O Hf O Hf O Hf Hf Hf O O Hf O O O O O O Hf O O O O O O O O Hf O O O Hf Hf O O Hf Hf O O O O O O O O W W O W O O Nb O O Nb O O W O O O W O O O O W O O O", "tags": "0111001010010010101010111001010000101100101101000110011100100100110111011222112211222222211111112221222212221112211111212111122211211221212221111111111111111111111111111111111", "positions_angstrom": [[5.513, 0.102, 5.765], [9.436, 0.625, 9.929], [10.351, 5.916, 12.371], [6.319, 7.559, 10.674], [1.048, 9.253, 6.529], [4.401, 6.578, 8.653], [4.321, 3.694, 9.874], [0.268, 1.223, 5.724], [6.375, 3.587, 12.682], [9.171, 1.807, 7.71], [7.974, 6.078, 5.596], [5.049, 2.67, 12.481], [6.774, 4.021, 6.574], [9.333, 6.546, 8.338], [8.152, 1.843, 11.798], [2.059, 8.61, 8.842], [0.927, 8.093, 13.349], [5.366, 3.629, 8.656], [9.325, 6.573, 9.957], [2.837, 3.448, 9.216], [5.097, 7.725, 9.623], [8.251, 4.642, 6.374], [4.14, 4.979, 10.924], [8.062, 7.035, 12.327], [3.815, 3.564, 13.102], [6.03, 10.327, 8.779], [4.247, 4.987, 6.611], [6.633, 0.398, 10.159], [10.263, 1.562, 8.863], [2.352, 8.424, 10.377], [8.074, 7.434, 7.783], [4.642, 2.486, 6.357], [9.298, 1.867, 6.09], [9.106, 3.44, 5.652], [8.741, 3.714, 13.698], [2.879, 0.58, 6.264], [8.118, 0.491, 10.868], [1.219, 6.772, 12.489], [4.71, 0.629, 8.238], [7.489, 8.835, 5.669], [3.106, 0.02, 13.071], [4.408, 0.924, 6.648], [1.647, 7.11, 10.96], [1.804, 0.323, 12.141], [7.22, 0.104, 7.726], [3.088, 4.705, 12.186], [5.75, 8.758, 8.542], [9.016, 5.047, 7.764], [2.831, 7.26, 6.708], [1.942, 1.673, 11.256], [1.701, 9.696, 11.028], [1.318, 0.357, 6.644], [1.547, 7.996, 7.435], [1.703, 3.002, 10.354], [2.518, 5.941, 13.066], [1.731, 4.161, 11.472], [7.268, 7.373, 6.35], [4.265, 6.544, 7.031], [8.145, 9.536, 11.604], [5.257, 3.793, 7.043], [1.049, 0.831, 8.181], [7.107, 8.293, 11.919], [5.643, 7.14, 6.389], [7.098, 10.354, 6.114], [4.749, 2.499, 10.888], [3.956, 8.377, 10.569], [0.276, 7.023, 7.718], [7.917, 3.361, 12.305], [6.033, 8.924, 12.99], [0.281, 2.898, 9.604], [8.124, 0.929, 5.452], [9.016, 6.028, 11.46], [2.46, 6.674, 16.872], [0.394, 1.856, 25.117], [0.395, 7.111, 25.116], [5.647, 3.009, 25.539], [8.88, 8.71, 14.596], [3.948, 0.296, 21.315], [9.149, 8.26, 25.54], [9.146, 9.696, 24.012], [7.278, 0.552, 21.418], [9.155, 10.229, 21.805], [2.14, 8.258, 25.542], [7.394, 7.112, 25.12], [7.394, 0.606, 23.531], [3.894, 0.606, 23.529], [2.145, 4.445, 24.019], [5.645, 8.26, 25.548], [9.145, 5.818, 25.489], [5.576, 4.568, 21.892], [6.049, 6.654, 19.716], [0.506, 7.607, 21.104], [6.485, 5.351, 18.019], [5.744, 8.555, 19.14], [9.292, 8.654, 20.16], [1.842, 4.171, 17.577], [7.398, 3.333, 23.724], [3.895, 5.858, 23.534], [0.398, 5.849, 23.536], [7.64, 4.647, 19.592], [0.396, 3.323, 23.726], [3.894, 7.109, 25.12], [5.642, 0.568, 25.486], [2.144, 9.694, 24.01], [2.176, 9.138, 18.106], [0.395, 8.573, 23.717], [2.148, 5.816, 25.49], [5.646, 4.449, 24.014], [3.744, 1.768, 17.191], [0.743, 0.753, 21.471], [10.465, 2.4, 20.792], [5.644, 9.697, 24.016], [9.149, 4.447, 24.018], [7.243, 5.719, 21.328], [8.332, 7.314, 21.222], [9.904, 7.531, 18.628], [9.302, 1.062, 16.982], [5.692, 9.914, 21.945], [2.143, 3.005, 25.547], [4.089, 8.866, 20.184], [3.895, 3.332, 23.73], [7.882, 2.397, 21.041], [9.113, 4.713, 21.828], [3.897, 3.464, 21.356], [2.132, 4.593, 21.88], [9.144, 0.566, 25.484], [3.896, 8.58, 23.731], [0.394, 0.599, 23.532], [5.169, 1.857, 21.096], [2.519, 1.842, 21.636], [7.394, 5.859, 23.536], [0.45, 9.938, 19.957], [9.179, 7.834, 16.875], [9.145, 3.008, 25.544], [5.643, 5.818, 25.488], [8.914, 2.396, 18.544], [7.395, 1.862, 25.113], [2.017, 8.517, 20.043], [7.394, 8.58, 23.729], [2.144, 0.564, 25.482], [3.894, 1.858, 25.115], [0.52, 5.637, 21.309], [2.187, 9.714, 21.85], [10.155, 0.48, 15.313], [8.395, 4.528, 11.294], [5.733, 0.27, 18.425], [9.634, 5.978, 15.671], [9.824, 3.154, 16.212], [7.391, 1.427, 16.384], [4.696, 8.369, 17.429], [5.71, 1.462, 17.136], [10.483, 9.385, 14.446], [2.607, 10.268, 16.059], [8.907, 4.383, 15.407], [10.337, 4.711, 19.645], [4.601, 5.417, 17.463], [4.756, 10.052, 13.913], [2.193, 6.464, 19.57], [5.224, 0.306, 15.562], [3.129, 8.34, 16.428], [7.413, 9.568, 19.916], [5.949, 3.066, 17.864], [2.911, 5.306, 18.244], [0.812, 1.292, 17.711], [0.63, 8.523, 15.908], [7.379, 7.04, 17.382], [9.114, 3.356, 20.008], [5.351, 1.24, 13.116], [0.476, 0.152, 13.036], [2.956, 0.594, 19.468], [3.891, 8.456, 14.704], [2.419, 0.59, 17.713], [8.89, 9.719, 17.497], [7.356, 4.541, 16.231], [3.669, 4.201, 19.568]]}, "structure_after_r2SCAN": {"cell_angstrom": [10.5, 10.5, 31.0], "elements": "O O O O O O Si O O O O Si O Si O O O O O O Si Si O O O Si O O Si Si O O Si O O O Si Si O O O Si O Si O Si O O O O O Si Si Si O O Si Si O Si O Si O Si O O O Si O O O Si O Hf Hf O O Hf O Hf Hf O O Hf O O Hf O O O O O Hf Hf Hf O O O O O O Hf O Hf O O O Hf O Hf O Hf Hf Hf O O Hf O O O O O O Hf O O O O O O O O Hf O O O Hf Hf O O Hf Hf O O O O O O O O W W O W O O Nb O O Nb O O W O O O W O O O O W O O O", "tags": "0111001010010010101010111001010000101100101101000110011100100100110111011222112211222222211111112221222212221112211111212111122211211221212221111111111111111111111111111111111", "positions_angstrom": [[5.513, 0.102, 5.765], [9.447, 0.596, 9.901], [10.413, 5.927, 12.392], [6.339, 7.499, 10.65], [1.048, 9.253, 6.529], [4.401, 6.578, 8.653], [4.329, 3.659, 9.876], [0.268, 1.223, 5.724], [6.436, 3.545, 12.632], [9.171, 1.807, 7.71], [7.974, 6.078, 5.596], [5.109, 2.621, 12.465], [6.774, 4.021, 6.574], [9.333, 6.546, 8.338], [8.201, 1.766, 11.818], [2.059, 8.61, 8.842], [1.125, 8.065, 13.368], [5.366, 3.629, 8.656], [9.352, 6.537, 9.959], [2.837, 3.448, 9.216], [5.115, 7.713, 9.616], [8.251, 4.642, 6.374], [4.172, 4.93, 10.937], [8.078, 6.958, 12.304], [3.881, 3.501, 13.112], [6.03, 10.327, 8.779], [4.247, 4.987, 6.611], [6.644, 0.39, 10.159], [10.263, 1.562, 8.863], [2.382, 8.397, 10.37], [8.074, 7.434, 7.783], [4.642, 2.486, 6.357], [9.298, 1.867, 6.09], [9.106, 3.44, 5.652], [8.762, 3.585, 13.754], [2.879, 0.58, 6.264], [8.141, 0.442, 10.846], [1.31, 6.736, 12.491], [4.71, 0.629, 8.238], [7.489, 8.835, 5.669], [3.183, -0.038, 13.069], [4.408, 0.924, 6.648], [1.718, 7.061, 10.954], [1.874, 0.286, 12.142], [7.22, 0.104, 7.726], [3.138, 4.638, 12.206], [5.75, 8.758, 8.542], [9.016, 5.047, 7.764], [2.831, 7.26, 6.708], [2.003, 1.626, 11.24], [1.732, 9.655, 11.041], [1.318, 0.357, 6.644], [1.547, 7.996, 7.435], [1.725, 2.965, 10.364], [2.584, 5.881, 13.076], [1.769, 4.097, 11.509], [7.268, 7.373, 6.35], [4.265, 6.544, 7.031], [8.187, 9.455, 11.508], [5.257, 3.793, 7.043], [1.049, 0.831, 8.181], [7.157, 8.23, 11.876], [5.643, 7.14, 6.389], [7.098, 10.354, 6.114], [4.769, 2.453, 10.876], [3.985, 8.375, 10.564], [0.276, 7.023, 7.718], [7.987, 3.291, 12.317], [6.104, 8.89, 12.951], [0.29, 2.875, 9.635], [8.124, 0.929, 5.452], [9.082, 5.981, 11.466], [2.837, 6.342, 16.722], [0.556, 1.344, 25.289], [0.556, 6.598, 25.287], [5.809, 2.497, 25.71], [8.942, 8.838, 14.289], [4.153, -0.112, 21.461], [9.31, 7.748, 25.712], [9.307, 9.183, 24.183], [7.549, -0.046, 21.582], [9.359, 9.624, 22.03], [2.301, 7.746, 25.713], [7.556, 6.6, 25.292], [7.556, 0.094, 23.702], [4.056, 0.094, 23.7], [2.306, 3.932, 24.19], [5.807, 7.748, 25.719], [9.307, 5.306, 25.66], [5.739, 4.094, 22.05], [6.34, 6.259, 19.972], [0.939, 7.102, 21.159], [6.738, 4.972, 18.215], [6.109, 8.114, 19.102], [9.625, 8.081, 20.452], [2.059, 3.915, 17.532], [7.56, 2.82, 23.895], [4.056, 5.345, 23.705], [0.559, 5.337, 23.707], [7.784, 4.17, 19.803], [0.558, 2.811, 23.898], [4.056, 6.596, 25.291], [5.803, 0.056, 25.657], [2.305, 9.181, 24.182], [2.372, 8.731, 18.11], [0.556, 8.061, 23.889], [2.309, 5.304, 25.661], [5.808, 3.937, 24.186], [3.948, 1.306, 17.586], [1.001, 0.277, 21.633], [10.642, 1.824, 20.797], [5.806, 9.185, 24.188], [9.31, 3.935, 24.189], [7.39, 5.231, 21.498], [8.967, 6.501, 21.476], [10.06, 7.231, 18.714], [9.484, 0.855, 17.018], [5.875, 9.502, 22.119], [2.304, 2.493, 25.718], [4.44, 8.514, 20.185], [4.057, 2.819, 23.901], [8.051, 1.768, 21.073], [9.214, 4.026, 22.03], [3.994, 3.088, 21.456], [2.213, 4.167, 22.024], [9.305, 0.054, 25.656], [4.057, 8.068, 23.902], [0.556, 0.087, 23.704], [5.199, 1.494, 21.1], [2.673, 1.421, 21.841], [7.555, 5.346, 23.708], [0.631, 9.443, 20.141], [9.333, 7.633, 17.017], [9.307, 2.496, 25.715], [5.804, 5.306, 25.66], [9.076, 2.163, 18.583], [7.557, 1.35, 25.285], [2.363, 8.19, 20.09], [7.556, 8.068, 23.901], [2.305, 0.051, 25.654], [4.055, 1.346, 25.286], [0.521, 5.224, 21.584], [2.42, 9.249, 22.021], [10.452, 0.361, 15.408], [8.52, 4.455, 11.334], [6.173, -0.144, 18.456], [9.683, 5.825, 15.734], [10.018, 2.987, 16.234], [7.577, 1.171, 16.394], [4.942, 8.114, 17.408], [5.943, 1.11, 17.229], [10.589, 9.308, 14.427], [2.667, 10.009, 16.17], [9.043, 4.196, 15.468], [10.498, 4.273, 19.876], [4.916, 5.111, 17.575], [4.837, 9.995, 13.896], [2.576, 6.272, 19.372], [5.294, 0.227, 15.599], [3.393, 8.046, 16.435], [7.711, 8.938, 20.126], [6.128, 2.712, 17.968], [3.187, 4.964, 18.257], [0.952, 0.971, 17.875], [0.511, 8.28, 15.911], [7.455, 6.837, 17.676], [9.302, 2.88, 20.181], [5.423, 1.198, 13.12], [0.558, 0.123, 13.051], [2.918, 0.008, 19.71], [4.052, 8.389, 14.681], [2.536, 0.199, 17.862], [8.998, 9.512, 17.473], [7.549, 4.285, 16.402], [3.79, 3.864, 19.652]]}, "run_times": ["melt and quench of 2 cells with the learned potential PET-MAD, 64 runs (175 atoms): 2,221 to 6,387 s each on 4 vCPUs (AMD EPYC, Intel Xeon).", "r²SCAN relaxation, 128 runs (175 atoms): 112 to 1,471 s each on 16 vCPUs (AMD EPYC, Intel Xeon).", "HSE06 single point, 4 runs (175 atoms): 628 to 1,194 s each on 16 vCPUs (AMD EPYC, Intel Xeon)."]}